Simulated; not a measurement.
{"formula": "Mn22NiC6", "space_group": "Fm-3m", "property": "altermagnetism and spin splitting", "method": {"name": "r²SCAN", "program": "dft", "known_error": "Its classing of a given order agreed with a second analysis for all 137 antiferromagnets in our tests, so it is as sure as the calculated order and structure."}, "notes": ["The remaining notes are on the crystal's structure and ground state.", "A non-collinear magnetic order, of which none was calculated, may be lower.", "r²SCAN can give a metal moments that are too large, or that the real one lacks, and can choose the wrong order.", "r²SCAN's large moments on Mn made several metals' volumes over 5% too large in our tests."], "caution": "The crystal's structure or ground state is in some doubt; see the notes after the results.", "values": {"is_altermagnet": false, "largest_spin_moment_within_a_sphere_μB": 3.49}, "structure": {"cell": {"a": 10.694}, "sites": [["Mn", "8c", 0.25, 0.25, 0.25], ["Mn", "32f", 0.383, 0.383, 0.383], ["Mn", "48h", 0, 0.1682, 0.1682], ["Ni", "4a", 0, 0, 0], ["C", "24e", 0.2829, 0, 0]], "relaxed_in": "r²SCAN", "starting_structure": "a calculated one from the Alexandria database"}, "ground_state": {"method": "r²SCAN", "program": "dft", "energy_above_hull_meV_per_atom": 76, "magnetic_order": "antiferromagnetic"}, "notes_on_the_results": {"notes": ["In the calculated order, spins are opposed in all of the Mn1–Mn2 pairs at 2.46 Å and in all of the Mn3–Mn3 pairs at 2.48 Å. An element's sites are numbered as they come in the structure. The real crystal's pattern can be another.", "It isn't an altermagnet, since an inversion takes one spin's atoms to the other's, which makes the two spins' bands the same at every k-point. None of the orders that were searched is one.", "The remaining notes are on the crystal's structure and ground state.", "In its magnetic order, a distortion strains the crystal by up to 1.0% and shifts atoms by up to 0.08 Å, which is averaged out in the structure that is given."]}}